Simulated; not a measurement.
{"material": "Fddd TiGe₂(111) on P6₃/mmc Os(0001)", "family": "joints between two conductors", "design": {"substrate": "Os", "film": "TiGe2", "fit": 1}, "method": "One abrupt interface between two stoichiometric slabs in vacuum, at 0 K, with the film strained to the substrate. Indices are on the axes of each space group's standard setting. Each crystal was relaxed beforehand in r²SCAN+rVV10 in VASP. The learned potential PET-MAD ranked its faces and endings, and with D3 chose the arrangement, and but for magnetic metals and some other magnets set the film's thinning and inner displacements and each slab's far face, which DFT holds as they are. r²SCAN+rVV10 in our DFT code (PAW, 480 eV, dipole correction) relaxed up to 6 Å on each side of the interface, and the same atoms of each slab alone, for up to three pairs of endings. The values are those of the pair with the highest work of separation less the cost of its two cuts, which is the potential's less what the bare slabs gain in DFT.", "check_against_measurements": {"summary": "The works were compared with published values for 30 pairs. The 6 pairs of solid elements, whose values rest on estimated surface energies, were 0.27 J/m² off (root mean square), but the 24 of a metal on a carbide, nitride or boride, mostly measured as liquid drops and then raised by 28% (the median by which the solid metals' calculated surface energies exceed their liquids' measured surface tensions), were 1.3 J/m² too high on average, and their differences hardly beat predicting none (1.15 against 1.26 J/m²). The work functions of 41 faces, nearly all of elements, were 0.31 eV off, and 0.11 eV too low on average. Works between other compounds, and the distance, are unchecked. About a fifth of the library was added after this comparison: most of its magnets, ordered alloys and semimetals, every crystal of over 24 atoms, and those with Pr, Nd or a noble gas.", "properties": {"work of separation": {"bar": "missed, with an error in a change of 1.18 J/m², against a bar of 0.45 and 1.44 for predicting no change", "least_change_taken_as_resolved": "1.45 J/m²"}, "contact potential": {"bar": "missed, with an error in a change of 0.41 eV, against a bar of 0.30 and 0.82 for predicting no change", "least_change_taken_as_resolved": "0.45 eV"}}}, "warnings": ["Nothing tests whether the two crystals would react, or whether this interface could be grown. Other faces, endings or oxygen contents can give very different values."], "substrate": {"formula": "Os", "space_group": "P6_3/mmc", "lattice_lengths_A": [2.728, 2.728, 4.315], "face": "(0001)", "cells_in_the_ending": 1, "outer_planes_before_relaxing": "Os, Os at 2.2 Å", "bare_work_function_eV": 5.48}, "film": {"formula": "TiGe2", "space_group": "Fddd", "lattice_lengths_A": [5.016, 8.589, 8.74], "face": "(111)", "cells_in_the_ending": 1, "outer_planes_before_relaxing": "Ge, Ge at 1.0 Å, Ti at 1.3 Å, Ti at 2.3 Å", "note": "The lattice lengths are the unstrained crystal's, and the bare levels the strained film's.", "bare_work_function_eV": 4.47}, "fit": "2 cells of TiGe₂(111) on 7 of Os(0001), with [1-10] along [1-100], in 45.1 Å² and 78 atoms; the film is strained by −2.1% and −5.0% in the plane and +2.1% along its normal", "values": {"work_of_separation_J_per_m2": 3.48, "shortest_distance_across_A": 2.39, "contact_potential_eV": -1.01}, "standard_errors": {}, "definitions": {"work_of_separation_J_per_m2": "The energy to part the interface into two relaxed slabs, with the film still strained.", "shortest_distance_across_A": "The shortest distance between an atom of the substrate and one of the film.", "contact_potential_eV": "The film's work function less the substrate's, on the bare faces that join."}, "search": ["the learned potential PET-MAD, with D3's dispersion, relaxed 32 placings, and has a work of separation of 3.47 J/m² for this one", "Os ends, before relaxing and in one cell of its face, in Os, Os at 2.2 Å", "TiGe₂ ends, before relaxing and in one cell of its face, in Ge, Ge at 1.0 Å, Ti at 1.3 Å, Ti at 2.3 Å"], "other_endings": [], "bonding": "shortest distance across 2.39 Å (Ge–Os, the film's atom first); contacts within 1.17 times their covalent radii and 0.7 Å of both atoms' shortest: Ge–Os 24.4 per nm² at 2.39–2.81 Å, Ti–Os 2.2 per nm² at 3.07 Å", "structure": {"cell_A": [[0.0, 4.726, 0.0], [-9.55, -2.363, 0.0], [0.0, 0.0, 38.4]], "symbols": "Os Os Os Os Os Os Os Os Os Os Os Os Os Os Os Os Os Os Os Os Os Os Os Os Os Os Os Os Os Os Os Os Os Os Os Os Os Os Os Os Os Os Ge Ge Ti Ti Ge Ge Ge Ge Ti Ti Ge Ge Ge Ge Ti Ti Ge Ge Ge Ge Ti Ti Ge Ge Ge Ge Ti Ti Ge Ge Ge Ge Ti Ti Ge Ge", "substrate_atoms": 42, "positions_from_the_learned_potential_A": [[-8.18, 1.58, 7.39], [-6.82, 0.79, 9.48], [-8.18, 1.58, 11.66], [-6.83, 0.79, 13.82], [-8.2, 1.58, 16.01], [-6.8, 0.75, 18.06], [-5.45, 1.58, 7.39], [-4.09, 0.79, 9.48], [-5.46, 1.58, 11.66], [-4.09, 0.79, 13.81], [-5.47, 1.59, 15.98], [-4.11, 0.79, 18.05], [-6.82, -0.79, 7.39], [-5.45, 3.15, 9.48], [-6.82, -0.79, 11.66], [-5.46, 3.15, 13.81], [-6.82, -0.81, 15.99], [-5.45, 3.19, 18.14], [-2.72, 1.58, 7.39], [-1.36, 0.79, 9.48], [-2.73, 1.58, 11.66], [-1.36, 0.79, 13.81], [-2.72, 1.58, 15.99], [-1.28, 0.73, 18.07], [-4.09, -0.79, 7.39], [-2.73, 3.15, 9.48], [-4.09, -0.79, 11.66], [-2.73, 3.15, 13.81], [-4.09, -0.8, 15.98], [-2.7, 3.18, 18.14], [-9.55, -0.79, 7.39], [-8.18, -1.57, 9.48], [-9.55, -0.79, 11.66], [-8.18, -1.58, 13.81], [-9.54, -0.78, 15.97], [-8.19, -1.55, 18.15], [-1.36, 3.94, 7.39], [-9.55, 0.79, 9.48], [-1.36, 3.94, 11.66], [-9.55, 0.79, 13.81], [-1.37, 3.93, 15.97], [-0.02, 3.14, 18.12], [-4.71, -0.18, 31.01], [-6.81, -1.53, 30.33], [-4.5, 2.12, 29.85], [-2.55, -0.25, 29.0], [-5.1, -0.26, 28.51], [-3.14, 2.15, 27.66], [-5.71, 2.09, 27.29], [-3.77, -0.22, 26.29], [-6.31, -0.25, 25.95], [-4.42, 2.15, 25.05], [-6.95, 2.16, 24.61], [-5.1, -0.2, 23.71], [-2.87, 3.31, 23.26], [-5.6, 2.2, 22.35], [-3.44, 0.93, 22.2], [-6.39, -0.2, 21.07], [-4.05, -0.78, 20.2], [-6.73, 2.15, 20.01], [-9.49, 1.01, 31.01], [-2.04, 2.01, 30.33], [-9.28, -1.42, 29.85], [-7.33, 0.94, 29.0], [-0.33, 3.28, 28.51], [-7.91, -1.4, 27.66], [-0.94, 0.91, 27.29], [-8.54, 0.96, 26.29], [-1.54, 3.3, 25.95], [-9.2, -1.36, 25.03], [-2.17, 0.98, 24.62], [-0.32, 3.44, 23.67], [-7.67, -0.17, 23.31], [-0.87, 1.13, 22.24], [-8.2, 2.23, 22.09], [-1.53, 3.64, 20.94], [-8.89, -0.01, 20.45], [-2.59, 1.46, 19.96]], "relaxed_positions_A": [[-8.18, 1.58, 7.39], [-6.82, 0.79, 9.48], [-8.18, 1.58, 11.66], [-6.82, 0.79, 13.85], [-8.19, 1.59, 16.0], [-6.78, 0.77, 18.04], [-5.45, 1.58, 7.39], [-4.09, 0.79, 9.48], [-5.46, 1.58, 11.66], [-4.08, 0.78, 13.85], [-5.44, 1.59, 15.98], [-4.08, 0.8, 18.05], [-6.82, -0.79, 7.39], [-5.45, 3.15, 9.48], [-6.82, -0.79, 11.66], [-5.45, 3.15, 13.85], [-6.82, -0.8, 15.98], [-5.46, 3.18, 18.14], [-2.72, 1.58, 7.39], [-1.36, 0.79, 9.48], [-2.73, 1.58, 11.66], [-1.35, 0.79, 13.86], [-2.71, 1.58, 15.98], [-1.31, 0.74, 18.06], [-4.09, -0.79, 7.39], [-2.73, 3.15, 9.48], [-4.09, -0.79, 11.66], [-2.72, 3.15, 13.85], [-4.08, -0.79, 15.98], [-2.7, 3.17, 18.14], [-9.55, -0.79, 7.39], [-8.18, -1.57, 9.48], [-9.55, -0.79, 11.66], [-8.18, -1.58, 13.85], [-9.52, -0.78, 15.99], [-8.17, -1.53, 18.16], [-1.36, 3.94, 7.39], [-9.55, 0.79, 9.48], [-1.36, 3.94, 11.66], [-9.54, 0.79, 13.85], [-1.35, 3.93, 15.98], [-0.02, 3.16, 18.11], [-4.77, -0.21, 31.07], [-6.87, -1.57, 30.39], [-4.56, 2.08, 29.91], [-2.61, -0.28, 29.05], [-5.16, -0.3, 28.57], [-3.19, 2.11, 27.71], [-5.77, 2.05, 27.34], [-3.82, -0.26, 26.34], [-6.37, -0.29, 26.01], [-4.46, 2.12, 25.09], [-6.99, 2.12, 24.65], [-5.13, -0.23, 23.77], [-2.9, 3.29, 23.27], [-5.6, 2.16, 22.38], [-3.47, 0.88, 22.23], [-6.45, -0.3, 21.04], [-4.06, -0.72, 20.17], [-6.81, 2.07, 20.04], [-9.54, 0.97, 31.07], [-2.09, 1.98, 30.39], [-9.33, -1.46, 29.91], [-7.38, 0.9, 29.05], [-0.38, 3.24, 28.57], [-7.96, -1.44, 27.71], [-0.99, 0.87, 27.34], [-8.59, 0.92, 26.34], [-1.59, 3.26, 26.01], [-9.24, -1.4, 25.05], [-2.22, 0.93, 24.67], [-0.33, 3.39, 23.73], [-7.69, -0.21, 23.31], [-0.89, 1.08, 22.3], [-8.24, 2.18, 22.14], [-1.55, 3.64, 20.95], [-8.93, -0.06, 20.43], [-2.54, 1.44, 20.01]], "largest_force_eV_per_A": 0.05}, "run_times": ["structure search with the learned potential PET-MAD and D3 (78 atoms): 130 s on 16 vCPUs (AMD EPYC).", "r²SCAN+rVV10 relaxation of a slab in our DFT code, 3 runs (36 to 78 atoms): 30 to 112 s each on 16 vCPUs (AMD EPYC).", "r²SCAN+rVV10 single point of a slab in our DFT code, 3 runs (36 to 78 atoms): 54 to 208 s each on 16 vCPUs (AMD EPYC, Intel Xeon)."]}